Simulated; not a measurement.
{"formula": "IrGa3", "space_group": "P4_2/mnm", "property": "relaxed structure and formation energy", "method": {"name": "r²SCAN", "program": "our DFT code", "known_error": "On alloys and other crystals with few anions or none in our tests, it missed measured formation enthalpies by 0.05 eV per atom and volumes by 1.5% on average. Its competing phases and elements may have used one too. Put on one zero, their energies agreed within 0.13 meV per atom in nine of ten, but about one magnetic run in fifty ended in another state."}, "notes": ["The values with spin–orbit coupling rest on a further run, with no atom moved. All the others leave it out. In our tests on six compounds, our DFT code and VASP differed by 0.01 eV per atom on average in the coupling's effect on the formation energy.", "The hull is built from a list of measured and predicted phases of these elements, in the same method. Most of those were relaxed by a learned potential and then loosely by DFT, which in a few left the potential's cell as it was.", "In our tests the cohesive energies of 22 transition metals missed by 0.4 eV per atom on average, and a compound carries its elements' errors in proportion.", "A label such as Ga1 counts that element's sites, in the structure's order.", "The formation energy is relative to fcc Ir and α-Ga.", "In an intermetallic compound, boride, carbide or silicide of a transition metal, the gap in r²SCAN can be too wide as well as too narrow.", "With spin–orbit coupling a gap in r²SCAN is usually too narrow, so it needn't be nearer the real one than the gap without."], "caution": "Some of these results are doubtful; see the notes after them.", "structure": {"cell": {"a": 6.519, "c": 6.61}, "sites": [["Ir", "4f", 0.1603, 0.1603, 0], ["Ga", "4c", 0, 0.5, 0], ["Ga", "8j", 0.3623, 0.3623, 0.2414]], "relaxed_in": "r²SCAN", "before_relaxation": {"source": "a calculated one from the Materials Project", "space_group": "P4_2/mnm", "cell": {"a": 6.521, "c": 6.613}, "sites": [["Ir", "4f", 0.1603, 0.1603, 0], ["Ga", "4c", 0, 0.5, 0], ["Ga", "8j", 0.3622, 0.3622, 0.2416]]}}, "values": {"formation_energy_eV_per_atom": -0.375, "energy_above_hull_meV_per_atom": 31, "cohesive_energy_eV_per_atom": 4.29, "band_gap_eV": 0.19, "gap_is_direct": true, "least_direct_gap_eV": 0.19, "density_g_per_cm3": 9.49, "volume_Å3_per_atom": 17.56, "magnetic_order": "none", "formation_energy_with_spin_orbit_eV_per_atom": -0.362, "band_gap_with_spin_orbit_eV": 0.0, "dimensions_of_bonding": 3, "is_polar": false, "nearest_neighbours_Å": {"Ir–Ga": 2.45}, "neighbours": {"Ir": "8 Ga (4 at 2.45 and 4 at 2.59 Å) and 1 Ir at 2.96 Å", "Ga1": "2 Ir at 2.45 Å (180° apart) and 8 Ga (4 at 2.99 and 4 at 3.05 Å)", "Ga2": "3 Ir (1 at 2.45 and 2 at 2.59 Å) and 5 Ga (1 at 2.54, 2 at 2.99 and 2 at 3.05 Å)"}, "lowest_mixture_of_other_formulas": [{"formula": "Ir4Ga9", "space_group": "I4_1/acd", "share_of_atoms": 0.542, "formation_energy_eV_per_atom": -0.486, "structure_is_by_analogy": true}, {"formula": "Ir2Ga9", "space_group": "Pc", "share_of_atoms": 0.458, "formation_energy_eV_per_atom": -0.312, "structure_is_from": "the Materials Project"}], "energy_above_that_mixture_meV_per_atom": 31}, "measured": ["Measured: formation enthalpy -165 kJ/mol (298 K, direct synthesis calorimetry)."], "notes_on_the_results": {"notes": ["DFT reaches this structure both by itself and after a learned potential has taken the relaxation's first steps. No distortion of lower symmetry was looked for, except any that an order of spins or orbitals brings, so the crystal may be unstable against one.", "With a gap as narrow as this crystal's, r²SCAN can put the wrong valley lowest, as it does in Ge.", "Another structure of this formula, one built by analogy with a form of IrIn₃, in space group Pnma, lies 23 meV per atom below the crystal. That structure has a formation energy of −0.398 eV per atom and 16.2 Å³ per atom, and is listed with 16 atoms in its primitive cell. On its own mesh of k-points, that structure's gap is zero in r²SCAN.", "No moments survive from a start with parallel spins.", "The band gap is direct, at Γ.", "With spin–orbit coupling any gap is at most 0.02 eV."]}, "run_times": {"relaxation_and_ground_state": ["Our DFT code, r²SCAN single point, 7 runs (16 atoms): from 8 s (48 k-points, light settings) to 17 s (36 k-points, spin-polarised) on 4 vCPUs (AMD EPYC), summing to 91 s.", "Our DFT code, r²SCAN relaxation (16 atoms, 128 k-points, 7 steps): 13 s on 16 vCPUs (AMD EPYC).", "Our DFT code, r²SCAN relaxation (16 atoms, 36 k-points, 2 steps): 10 s on 4 vCPUs (AMD EPYC).", "Our DFT code, r²SCAN single point with band energies (16 atoms, 5×5×5 k-mesh, bands at 68 k-points): 9 s on 16 vCPUs (AMD EPYC).", "Our DFT code, r²SCAN single point with band energies (16 atoms, 5×5×5 k-mesh, bands at 30 k-points): 16 s on 4 vCPUs (AMD EPYC).", "Our DFT code, r²SCAN+SOC single point with band energies (16 atoms, 48 k-points, bands at 11 k-points): 15 s on 16 vCPUs (AMD EPYC).", "Together these used 18 vCPU-minutes."]}}